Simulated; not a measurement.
{"title": "Si dissolved in Al₃Sc", "series": ["Guests in Al₃Sc, on the Al site", "Guests in Al₃Sc, on the Sc site", "Si in intermetallic compounds, on a host atom's site"], "method": "Plane-wave PAW DFT in our DFT code, in a neutral periodic cell of the ideal crystal, of fixed size, at 0 K, with no zero-point energy or spin–orbit coupling. The learned potential PET-OMat-S 1.0 proposed starting structures, and gives none of the values. r²SCAN relaxed them with quicker settings: a 2×2×2 k-mesh, a smearing of 0.2 eV, coarser grids, larger cores for a host's late metals, and plane waves that fade out around 390 eV. r²SCAN's energies are single points at those structures, on a 6×6×6 mesh (interpolated from a coarser one) with that cutoff at 390 eV and a search for lower electronic and magnetic states, and are extrapolated from a smearing of 0.1 eV to none. PBEsol, RPBE and optB86b-vdW gave single points on the coarse mesh, with spin only where r²SCAN has moments and with those structures stretched to each one's own lattice, and take r²SCAN's correction for the mesh.", "definitions": "A solution energy is that of putting one guest atom in the crystal, and is positive where that costs energy. The guest comes from diamond-cubic Si. A removed host atom goes to a reservoir at either of two limits. Each is where the host meets that pure element (face-centred cubic Al; hexagonal close-packed Sc) or, if that comes first, where the other element's vacancies cost nothing. Each method has its own limits, which are named as in r²SCAN. These are outer bounds, which ignore antisites, the host's other compounds and any that the guest would form. A relaxation volume is by how much the defect would swell a free crystal, from the cell's pressure. The strain energy is roughly what that swelling would take off the solution energy, and hasn't been taken off. A route's highest saddle includes the making of any vacancy, and so is its activation energy in equilibrium, along its easiest direction. Routes and sites that aren't listed aren't compared, and may be lower.", "known_errors": "These solution energies haven't been checked against measurements. In compounds, activation energies were on average 51% off the measured ones, and 9 of 10 were too high. That misses our mark for the values. In tests, a final mesh 1.6 times as dense moved 9 solution energies by 0.03 eV on average (0.9% of their size, and 0.06 eV at most). Cells of twice the size moved 15 solution energies by 0.05 eV on average (1.4% of their size, and 0.19 eV at most). VASP in our DFT code's place moved 9 solution energies by 0.01 eV on average (0.3% of their size, and 0.03 eV at most).", "host": {"name": "Al₃Sc", "structure": "Cu₃Au type", "space_group": "Pm-3m (221)", "r²SCAN lattice constants, Å": [4.087, 4.087, 4.087], "r²SCAN bulk modulus, GPa": 94, "supercell": "108 sites, at least 12.26 Å from their images", "formation energy, eV per atom": {"r²SCAN": -0.49, "PBEsol": -0.47, "RPBE": -0.44, "optB86b-vdW": -0.48}, "r²SCAN mean Bader charges, e": {"Al": -0.42, "Sc": 1.25}, "r²SCAN chemical potentials, in eV from the pure elements'": {"Al-rich": {"Al": 0.0, "Sc": -1.96}, "Sc-rich": {"Al": -0.65, "Sc": 0.0}}}, "sites": {"on the Al site": {"solution energy, eV": {"against pure Al": {"r²SCAN": 0.41, "PBEsol": 0.17, "RPBE": 0.35, "optB86b-vdW": 0.31}, "Al-rich": {"r²SCAN": 0.41, "PBEsol": 0.17, "RPBE": 0.35, "optB86b-vdW": 0.31}, "Sc-rich": {"r²SCAN": -0.24, "PBEsol": -0.46, "RPBE": -0.23, "optB86b-vdW": -0.33}}, "agreement": "r²SCAN, PBEsol, RPBE and optB86b-vdW put its value against pure Al from 0.17 to 0.41 eV, a spread of 59% of r²SCAN's value.", "in r²SCAN": {"guest's nearest atoms' distances, Å": {"Sc": [2.83, 2.83, 2.83, 2.83], "Al": [2.9, 2.9, 2.9, 2.9, 2.91, 2.91, 2.91, 2.91]}, "guest's Bader charge, e": -1.6, "guest's Bader volume, Å³": 24.4, "guest's moment, μB": 0.0, "relaxation volume, Å³": -3.7, "those distances in the perfect crystal, Å": {"Al": [2.89, 2.89, 2.89, 2.89, 2.89, 2.89, 2.89, 2.89], "Sc": [2.89, 2.89, 2.89, 2.89]}, "guest's distance from the site, Å": 0.0, "largest move of a host atom, Å": 0.06, "strain energy of the fixed cell, eV": 0.0, "atoms around the guest (x y z from it, Å)": "Sc -2.00 2.00 0.00; Sc 2.00 -2.00 0.00; Sc -2.00 -2.00 0.00; Sc 2.00 2.00 0.00; Al -2.04 0.00 2.06; Al -2.04 0.00 -2.06; Al 0.00 -2.04 -2.06; Al 0.00 -2.04 2.06; Al 0.00 2.04 -2.06; Al 0.00 2.04 2.06; Al 2.04 0.00 2.06; Al 2.04 0.00 -2.06"}}, "on the Sc site": {"solution energy, eV": {"against pure Sc": {"r²SCAN": 3.58, "PBEsol": 3.15, "RPBE": 3.04, "optB86b-vdW": 3.28}, "Al-rich": {"r²SCAN": 1.62, "PBEsol": 1.26, "RPBE": 1.3, "optB86b-vdW": 1.37}, "Sc-rich": {"r²SCAN": 3.58, "PBEsol": 3.15, "RPBE": 3.04, "optB86b-vdW": 3.28}}, "agreement": "r²SCAN, PBEsol, RPBE and optB86b-vdW put its value against pure Sc from 3.04 to 3.58 eV, a spread of 15% of r²SCAN's value.", "in r²SCAN": {"guest's nearest atoms' distances, Å": {"Al": [2.78, 2.79, 2.79, 2.81, 2.81, 2.81, 2.81, 2.82, 2.82, 2.83, 2.84, 2.84]}, "guest's Bader charge, e": -1.19, "guest's Bader volume, Å³": 21.4, "guest's moment, μB": 0.0, "relaxation volume, Å³": -1.7, "those distances in the perfect crystal, Å": {"Al": [2.89, 2.89, 2.89, 2.89, 2.89, 2.89, 2.89, 2.89, 2.89, 2.89, 2.89, 2.89]}, "guest's distance from the site, Å": 0.04, "largest move of a host atom, Å": 0.08, "strain energy of the fixed cell, eV": 0.0, "atoms around the guest (x y z from it, Å)": "Al -1.97 -1.96 -0.02; Al 0.02 -1.96 1.98; Al -1.97 0.03 1.98; Al 0.02 -1.96 -2.01; Al 2.01 -1.96 -0.02; Al -1.97 0.03 -2.00; Al 2.01 0.03 1.97; Al -1.97 2.02 -0.02; Al 0.02 2.02 1.97; Al 2.01 0.03 -2.00; Al 0.02 2.01 -2.00; Al 2.01 2.01 -0.02"}}}, "compared": {"Al-rich": {"lowest of these sites": {"r²SCAN": "Al site", "PBEsol": "Al site", "RPBE": "Al site", "optB86b-vdW": "Al site"}, "each route's highest saddle over the guest on its lowest site, eV": {"by Al vacancies": {"r²SCAN": 2.49, "PBEsol": 2.47, "RPBE": 2.19, "optB86b-vdW": 2.3}}}, "Sc-rich": {"lowest of these sites": {"r²SCAN": "Al site", "PBEsol": "Al site", "RPBE": "Al site", "optB86b-vdW": "Al site"}, "each route's highest saddle over the guest on its lowest site, eV": {"by Al vacancies": {"r²SCAN": 1.84, "PBEsol": 1.84, "RPBE": 1.6, "optB86b-vdW": 1.66}}}}, "run_times": ["r²SCAN relaxation of the perfect supercell, in our DFT code (108 atoms): 33 s on 16 vCPUs (AMD EPYC).", "r²SCAN single points at the full cutoff, on the fine mesh with a search for lower electronic states, and on the coarse mesh, in our DFT code, 3 runs (108 atoms): 285 to 453 s each on 16 vCPUs (AMD EPYC).", "single points in PBEsol, RPBE, optB86b-vdW, in our DFT code, 3 runs (108 atoms): 71 to 98 s each on 8 vCPUs (AMD EPYC).", "relaxations of a reference crystal or molecule in each functional, in our DFT code, 8 runs (2 to 8 atoms): 5 to 13 s each on 8 vCPUs (AMD EPYC).", "a search for single sites' forms with the learned potential PET-OMat-S 1.0, which only proposes structures, 2 runs (108 atoms): 51 to 52 s each on 4 vCPUs (AMD EPYC).", "r²SCAN relaxations of one site, in our DFT code, 2 runs (108 atoms): 39 to 61 s each on 8 vCPUs (AMD EPYC)."]}